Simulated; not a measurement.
{"formula": "AgTaO3", "space_group": "R-3c", "property": "point defect", "of": {"defect": "interstitial Ag"}, "method": {"name": "HSE06 supercell at one k-point, with the atoms held where r²SCAN left them after a search in PBEsol, and corrected for its size", "program": "VASP 6.6.1, with our DFT code for the band gap and the permittivities, and pydefect 0.10.1 for the correction"}, "notes": ["Where Ag has a partly filled d or f shell, its levels are less sure, since its structures and spins come from semilocal functionals, and a hybrid too can misplace such a shell.", "No charge more positive than +3 was calculated, though it may reach one, so a level may be missing. Each charge's spin was chosen at a k-point that splits degenerate levels, and in PBEsol unless another came close there, so a higher one may be the true one. Only its likeliest places were calculated, so a lower one may have been missed. Only the nearest neighbours are listed, so longer bonds may be left out.", "The remaining notes are on the crystal's structure and ground state.", "r²SCAN puts Cu's and Ag's filled d levels too high, so such a compound's gap is typically 0.8 to 1.5 eV too narrow, and can close."], "caution": "Some of these results are doubtful; see the notes after them.", "values": {"host_band_gap_eV": 3.37, "stable_charges": [3, 2, 1, 0], "further_charges_may_be_stable": true, "transition_levels": [{"charges": "+3/+2", "above_valence_band_eV": 1.19, "below_conduction_band_eV": 2.19}, {"charges": "+2/+1", "above_valence_band_eV": 1.4, "below_conduction_band_eV": 1.98}, {"charges": "+1/0", "above_valence_band_eV": null, "below_conduction_band_eV": null}]}, "structure": {"cell": {"a": 5.522, "c": 13.763}, "sites": [["Ag", "6a", 0, 0, 0.25], ["Ta", "6b", 0, 0, 0], ["O", "18e", 0.442, 0, 0.25]], "relaxed_in": "r²SCAN", "starting_structure": "a calculated one from the Materials Project"}, "ground_state": {"method": "r²SCAN", "program": "our DFT code", "energy_above_hull_meV_per_atom": 0, "magnetic_order": "none"}, "notes_on_the_results": {"notes": ["Charges from +3 to −1 were calculated, in a supercell of 60 atoms whose images lie 9.6 Å apart. There, at one mean-value k-point, away from Γ, VASP relaxed twelve defect structures with PBEsol, and then, with r²SCAN, the best at each charge that the defect held. A relaxation stops, often at its first step in the second functional, once it is predicted to gain under 4 meV more in the first or 8 meV in the second, and that gain is counted. One that runs out of steps may have up to 50 meV left. The size correction (after Kumagai and Oba) uses a static permittivity taken as over 200. In our DFT code's perturbation theory with r²SCAN a polar vibration is too near zero in frequency to fix the permittivity, and that vibration is taken as real and very soft.", "VASP then ran HSE06 on four of the defect's structures and on the perfect cell, with the atoms held. Those are the states that were stable in r²SCAN or might become so, with any other spin that lay lowest in PBEsol but that neither of the two could hold, and the hybrid hasn't tested any other charge. The valence-band top is the perfect cell's highest level, moved by r²SCAN's step from its k-point to the true top, and the gap of 3.4 eV is HSE06's by our DFT code. These values leave out spin–orbit coupling, which narrows the ground state's gap by 0.06 eV.", "As the Fermi level rises through the gap, the defect's charge goes from +3 to +2, then +1, then 0. (+3/+2) lies 1.19 eV above the valence-band top and 2.19 eV below the conduction-band bottom. (+2/+1) lies 1.40 eV above the valence-band top and 1.98 eV below the conduction-band bottom. (+1/0) isn't settled: at a charge of 0, its electron might trap itself in so polar a crystal, and no distortion that would trap it was calculated. It isn't known whether the defect can turn negative.", "Counting from the valence-band top, the study from r²SCAN's energies, in the same gap, has (+3/+2) at 1.51 eV; (+2/+1) at 1.58 eV; (+1/0) not settled.", "At a charge of +1, it has 4 O at 2.10 to 2.37 Å and 2 Ag at 2.55 Å. At a charge of +2, with one unpaired electron and 61% of the atoms' spin on one Ag and two O, it has 4 O at 2.07 to 2.17 Å. At a charge of +3, it has 4 O at 2.00 to 2.03 Å.", "At a charge of +3, HSE06 leaves a force of 0.7 eV/Å, net of any in the perfect cell, on an atom, so that state might gain up to some tenths of an eV by relaxing.", "The charge +2 is stable by only 0.10 eV, which is within this method's error, so it may not be stable at all. In such a compound of Ta, HSE06's gap may be too wide as well as too narrow, and the levels' depths err with it."], "on_the_method": {"known_error": "This sort of defect wasn't checked systematically, but donors' levels deeper than 0.1 eV were 0.3 eV from measured ones on average, and anion vacancies' 0.5 eV."}}, "run_times": {"this_property": ["Our DFT code, HSE06 single point with band energies (10 atoms, 4×4×4 k-mesh, bands at 2 k-points): 22 s on 16 vCPUs (AMD EPYC).", "Our DFT code, r²SCAN single point with band energies (10 atoms, 196 k-points, bands at 4 k-points): 9 s on 4 vCPUs (AMD EPYC).", "Our DFT code, r²SCAN DFPT Γ-point phonons, permittivity and Born charges with their ground state (10 atoms, 5×5×5 k-mesh, further k-points of its own for the field's response): 20 s on 16 vCPUs (AMD EPYC).", "Our DFT code, r²SCAN DFPT Γ-point phonons with their ground state (10 atoms, 8×8×8 k-mesh): 35 s on 16 vCPUs (AMD EPYC).", "pydefect, finite-size charge corrections, 18 runs: 2 to 3 s each on 4 vCPUs, summing to 38 s.", "Its runs, timed or not, include those on the perfect crystal, and the semilocal search for the defect's structures."]}}